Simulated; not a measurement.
{"material": "amorphous Sb₄₇Ga₁₃Te₄₀", "family": "selector and phase-change alloys", "design": {"base": "Sb", "second": "Te", "second_percent": 40, "third": "Ga", "third_percent": 13, "fourth": null, "fourth_percent": 0}, "nominal_atomic_percent": {"Ga": 13.0, "Sb": 47.0, "Te": 40.0}, "method": "One cell of this glass, which learned potentials quenched from the melt and DFT then relaxed. One cell's values scatter about the glass's. The melts were cooled under a load, which was chosen to bring six trial glasses near their measured densities. So fast a quench leaves more disorder than a real glass has, and the composition may really crystallise or unmix. VASP then calculated the cells in r²SCAN+rVV10 at one k-point, without spin. A cell counts as relaxed if no force is over 0.15 eV/Å. A learned potential proposes how the ions follow a strain or a field, and directions in which it slides are pinned. That can leave one cell's modulus a fifth too high. The moduli are Voigt's averages, an upper bound. Neighbours are counted within 0.4 Å of the sum of their covalent radii but not across four-membered rings, and their means are over the atoms. The mean bond length averages each kind of bond's median. The formation energy is from the elements' crystals and molecules, whose runs had their own cutoff and k-meshes, with no correction. The electrons' responses are plain r²SCAN's. The spectrum is of independent electrons on a finer mesh, with the empty bands raised by HSE06's shift. Tauc's line is fitted where α is 100,000 to 400,000 per cm. The index is at 1550 nm, from that spectrum alone. The index leaves out the defects' absorption, below the Tauc gap or under 0.25 eV in r²SCAN. A nearly gapless cell's index can be a fifth from the others'.", "check_against_measurements": {"summary": "Against measurements on chalcogenide films and glasses, this method's mean error, and its root-mean-square error in a change, were: density 3% low and 4% (32 cases, and 1 with no value); Young's modulus 14% low and 20% (32 cases); index 7% high and 11% (18 cases); dielectric constant κ 4% high and 24% (8 cases, and 2 with no value); Tauc gap 22% low and 29% (27 cases). Over amorphous materials of all sorts, they were 1% high and 2% for 50 bond lengths, and 1% high and 13% for 53 coordination numbers. Between like materials the Tauc gap did no better than predicting no change. There were too few cases to judge dielectric constant κ. No formation energy or thermal conductivity was compared.", "properties": {"density": {"bar": "met", "least_change_taken_as_resolved": "10%"}, "Young's modulus": {"bar": "missed, with an error in a change of 20%, against a bar of 13% and 44% for predicting no change", "least_change_taken_as_resolved": "22%"}, "refractive index": {"bar": "missed, with an error in a change of 11%, against a bar of 3.5% and 22% for predicting no change", "least_change_taken_as_resolved": "13%"}, "mean bond length": {"bar": "missed, with an error in a change of 2.7% among films, against a bar of 2% and 22% for predicting no change", "least_change_taken_as_resolved": "4%"}, "mean coordination number": {"bar": "missed, with an error in a change of 13% (15% among films), against a bar of 10% and 69% for predicting no change", "least_change_taken_as_resolved": "17%"}}, "failed": {"Tauc gap, between like materials": "an error in a change of 29%, against a bar of 9% and 24% for predicting no change"}}, "atoms_in_the_cell": {"Ga": 13, "Sb": 47, "Te": 40}, "density_g_per_cm3": 5.709, "youngs_modulus_gpa": 23.851, "mean_coordination": 2.98, "mean_bond_length_angstrom": 2.811, "formation_energy_ev_per_atom": -0.042, "static_dielectric_constant": 31.512, "refractive_index": 4.801, "tauc_gap_ev": 0.541, "bulk_modulus_gpa": 18.473, "shear_modulus_gpa": 9.282, "electronic_dielectric_constant": 17.743, "hse06_gap_between_levels_at_gamma_ev": 0.697, "failures": [], "structure_from_the_learned_potential": {"cubic_cell_side_angstrom": 14.791, "positions_angstrom": {"Ga": [[0.726, 14.185, 12.131], [12.887, 11.142, 5.595], [14.005, 7.161, 9.34], [9.061, 8.046, 11.14], [11.987, 14.62, 13.44], [1.277, 2.895, 3.846], [9.224, 11.553, 6.322], [3.972, 4.604, 2.715], [2.868, 1.484, 0.203], [5.982, 2.199, 13.907], [13.153, 4.492, 6.803], [3.722, 1.359, 10.865], [12.93, 7.966, 12.657]], "Sb": [[12.073, 14.103, 8.29], [8.135, 1.641, 7.863], [3.574, 13.771, 7.881], [5.412, 2.602, 9.117], [4.579, 13.675, 10.616], [13.115, 0.773, 0.938], [1.846, 8.495, 0.348], [9.432, 13.479, 4.458], [4.625, 1.672, 4.644], [9.626, 3.642, 13.068], [7.208, 13.234, 12.575], [6.481, 14.125, 7.201], [9.905, 3.219, 4.511], [13.164, 0.657, 4.606], [0.139, 1.384, 6.834], [4.848, 8.087, 6.245], [3.95, 12.131, 4.693], [7.508, 5.907, 7.497], [7.099, 6.423, 3.685], [11.121, 4.226, 0.685], [0.563, 6.622, 4.569], [10.878, 5.861, 6.704], [6.189, 10.264, 4.944], [2.936, 8.118, 9.869], [7.806, 7.752, 1.227], [13.521, 3.164, 14.181], [2.643, 8.653, 4.448], [10.512, 5.777, 11.194], [8.847, 12.129, 10.472], [13.304, 10.968, 0.758], [6.104, 14.022, 4.398], [1.082, 9.614, 7.034], [5.141, 7.335, 13.265], [10.425, 10.421, 13.965], [0.595, 13.939, 8.582], [9.574, 9.756, 2.424], [7.197, 11.53, 8.055], [5.872, 9.757, 2.013], [2.939, 12.481, 1.951], [3.431, 1.805, 7.259], [3.754, 10.124, 7.955], [9.566, 4.359, 8.824], [12.442, 8.453, 2.061], [10.693, 0.656, 6.143], [7.236, 3.237, 5.632], [6.499, 3.825, 2.554], [5.07, 5.465, 9.013]], "Te": [[13.993, 5.856, 11.598], [7.829, 9.66, 12.938], [9.295, 9.138, 5.198], [11.934, 2.122, 12.041], [2.463, 12.279, 11.711], [11.126, 7.301, 14.401], [3.647, 2.959, 12.913], [13.229, 13.032, 11.8], [13.066, 8.561, 5.047], [7.732, 11.863, 1.876], [14.727, 9.804, 13.355], [4.838, 9.443, 11.403], [2.436, 6.518, 13.126], [1.889, 0.392, 4.163], [9.844, 5.859, 3.289], [9.93, 14.699, 10.017], [0.347, 9.548, 9.869], [0.783, 10.719, 2.579], [7.938, 8.467, 8.782], [14.653, 6.684, 1.536], [0.927, 14.512, 14.745], [0.473, 12.186, 6.094], [4.167, 10.868, 14.707], [12.886, 2.549, 8.507], [1.859, 3.645, 1.371], [11.382, 9.678, 11.291], [11.953, 12.469, 3.552], [9.777, 13.333, 14.154], [6.99, 4.531, 14.641], [5.171, 0.536, 0.984], [11.623, 7.834, 8.601], [10.114, 1.758, 1.917], [3.946, 7.257, 2.273], [11.479, 11.338, 7.822], [2.877, 4.596, 5.137], [7.51, 1.206, 12.04], [0.592, 5.782, 7.59], [6.418, 5.523, 11.48], [13.505, 3.554, 4.25], [1.077, 1.457, 10.55]]}}, "structure_relaxed_by_dft": {"cubic_cell_side_angstrom": 15.055, "positions_angstrom": {"Ga": [[0.746, 14.449, 12.356], [13.239, 11.332, 5.726], [14.278, 7.312, 9.39], [9.193, 8.112, 11.386], [12.159, 14.909, 13.54], [1.267, 2.965, 3.825], [9.457, 11.738, 6.466], [3.917, 4.788, 2.653], [2.885, 1.571, 0.15], [6.044, 2.185, 14.119], [13.303, 4.537, 6.95], [3.785, 1.477, 10.997], [13.176, 8.08, 12.789]], "Sb": [[12.235, 14.338, 8.421], [8.623, 1.547, 7.689], [3.53, 14.143, 8.082], [5.545, 2.654, 9.276], [4.62, 14.021, 10.799], [13.32, 0.799, 0.786], [1.859, 8.627, 0.287], [9.733, 13.617, 4.546], [4.962, 1.686, 4.769], [9.646, 3.709, 13.299], [7.372, 13.501, 12.731], [6.62, 14.51, 7.507], [9.901, 3.158, 4.357], [13.706, 0.669, 4.729], [0.179, 1.506, 7.066], [4.874, 8.278, 6.273], [3.935, 12.495, 4.771], [7.611, 6.052, 7.898], [7.099, 6.399, 3.833], [11.175, 4.255, 0.643], [0.609, 6.702, 4.702], [10.961, 5.87, 7.053], [6.078, 10.563, 4.982], [3.048, 8.275, 10.121], [8.139, 7.729, 1.506], [13.563, 3.22, 14.335], [2.639, 8.75, 4.491], [10.64, 5.866, 11.559], [9.032, 12.402, 10.605], [13.596, 11.082, 0.85], [6.323, 14.219, 4.658], [1.262, 9.933, 7.188], [5.247, 7.452, 13.564], [10.598, 10.539, 14.073], [0.675, 14.31, 8.826], [9.896, 9.762, 2.804], [7.445, 11.922, 8.217], [6.216, 9.911, 2.133], [2.946, 12.806, 2.004], [3.608, 1.885, 7.326], [3.948, 10.263, 8.178], [9.647, 4.422, 9.249], [12.745, 8.506, 2.076], [10.956, 0.605, 6.136], [7.295, 3.208, 5.657], [6.423, 3.899, 2.499], [5.04, 5.528, 9.252]], "Te": [[14.481, 6.128, 11.703], [8.042, 9.806, 13.161], [9.281, 9.248, 5.493], [11.965, 2.173, 12.193], [2.541, 12.584, 11.982], [11.422, 7.439, 14.617], [3.711, 3.018, 13.135], [13.498, 13.305, 12.003], [13.447, 8.78, 5.037], [8.203, 11.863, 1.899], [14.939, 9.957, 13.626], [4.868, 9.601, 11.755], [2.554, 6.646, 13.392], [1.644, 0.418, 4.103], [9.878, 5.917, 3.353], [10.079, 14.98, 10.123], [0.371, 9.722, 9.876], [0.79, 10.966, 2.625], [8.0, 8.541, 9.077], [15.0, 6.815, 1.497], [0.889, 14.871, 14.981], [0.481, 12.476, 6.313], [4.452, 11.125, 0.273], [13.125, 2.571, 8.639], [1.832, 3.722, 1.34], [11.549, 9.753, 11.429], [12.271, 12.651, 3.67], [9.939, 13.56, 14.239], [7.013, 4.578, 14.886], [5.151, 0.526, 0.911], [11.892, 7.982, 8.602], [10.056, 1.811, 1.857], [4.0, 7.454, 2.329], [11.724, 11.554, 7.908], [2.898, 4.63, 5.109], [7.521, 1.199, 12.156], [0.538, 5.824, 7.642], [6.389, 5.625, 11.703], [13.707, 3.576, 4.352], [1.112, 1.493, 10.792]]}}, "run_times": ["melt and quench on a learned NEP in LAMMPS, and an anneal on PET-MAD-S 1.6, 6 runs (100 atoms): 928 to 1,341 s each on 4 vCPUs (AMD EPYC).", "r²SCAN+rVV10 relaxation in VASP, 5 runs (100 atoms): 1,229 to 1,760 s each on 16 vCPUs (AMD EPYC).", "r²SCAN response to a field in VASP, 3 runs (100 atoms): 1,644 to 3,877 s each on 16 vCPUs (AMD EPYC, Intel Xeon).", "r²SCAN+rVV10 force constants in VASP, 3 runs (100 atoms): 481 to 762 s each on 16 vCPUs (AMD EPYC, Intel Xeon).", "r²SCAN+rVV10 elastic constants in VASP, 5 runs (100 atoms): 1,018 to 2,047 s each on 16 vCPUs (AMD EPYC, Intel Xeon).", "HSE06 levels in VASP, 3 runs (100 atoms): 275 to 428 s each on 16 vCPUs (AMD EPYC).", "r²SCAN optical spectrum in VASP, 3 runs (100 atoms): 492 to 866 s each on 16 vCPUs (AMD EPYC)."]}